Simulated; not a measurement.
{"formula": "C12H23N2P", "space_group": "Cmc2_1", "property": "refractive index and optical absorption", "method": {"name": "r²SCAN+rVV10 by independent particles, moved to HSE06's gap, without excitons, local fields, phonons or spin–orbit coupling", "program": "dft", "known_error": "In our tests on three crystals of molecules or rare-gas atoms the refractive index was 6 to 9% too high, partly because their relaxed cells are denser than the measured ones."}, "notes": ["Local fields, which are strong in a molecule or a molecular ion, would lower the index most along its bonds, and can halve the birefringence.", "The onsets rest on HSE06's gap, which is too narrow in such crystals, and leave out excitons, which lower a real edge and so take back much of that error, or reverse it. In our two tests, that gap lay 0.3 and 0.4 eV above the measured edge of absorption.", "The remaining notes are on the crystal's structure and ground state.", "In a crystal of molecules, the gap in r²SCAN+rVV10 was typically 35 to 45% narrower than by G₀W₀ in our tests."], "structure": {"cell": {"a": 10.674, "b": 12.198, "c": 10.099}, "sites": [["C", "4a", 0, 0.021, 0], ["C", "4a", 0, 0.057, 0.3997], ["C", "4a", 0, 0.168, 0.4222], ["C", "4a", 0, 0.2143, 0.5588], ["C", "8b", 0.1469, 0.4088, 0.2294], ["C", "8b", 0.1601, 0.3537, 0.0942], ["C", "8b", 0.1606, 0.4669, 0.713], ["C", "8b", 0.2511, 0.367, 0.3214], ["H", "4a", 0, 0.027, 0.2988], ["H", "4a", 0, 0.1487, 0.6317], ["H", "4a", 0, 0.1996, 0.2279], ["H", "8b", 0.0823, 0.2658, 0.5746], ["H", "8b", 0.0918, 0.3849, 0.0235], ["H", "8b", 0.098, 0.4362, 0.6361], ["H", "8b", 0.151, 0.2646, 0.0991], ["H", "8b", 0.1417, 0.4228, 0.8051], ["H", "8b", 0.158, 0.1143, 0.777], ["H", "8b", 0.2531, 0.3726, 0.054], ["H", "8b", 0.2458, 0.2783, 0.3357], ["H", "8b", 0.2478, 0.4066, 0.4184], ["H", "8b", 0.2568, 0.4477, 0.6829], ["P", "4a", 0, 0.3796, 0.3264], ["N", "4a", 0, 0.09, 0.0798], ["N", "4a", 0, 0.2378, 0.3181]], "relaxed_in": "r²SCAN+rVV10", "starting_structure": "a measured one from the Crystallography Open Database"}, "values": {"refractive_index_at_long_wavelengths": 1.68, "electronic_permittivity": 2.82, "refractive_index_at_589_nm": 1.71, "refractive_index_at_589_nm_by_polarisation": {"along a": 1.62, "along b": 1.83, "along c": 1.68}, "birefringence_at_long_wavelengths": 0.165, "birefringence_at_589_nm": 0.201, "abbe_number": 27, "onset_of_direct_absorption_at_1_per_μm_eV": 4.62, "onset_above_band_gap_eV": 0.0, "onset_of_direct_absorption_at_10_per_μm_eV": 4.69, "direct_absorption_at_589_nm_per_μm": 0, "efficiency_of_an_ideal_solar_cell_0.5_μm_thick_by_direct_absorption_percent": 0.0}, "ground_state": {"method": "r²SCAN+rVV10", "program": "dft", "energy_above_hull_meV_per_atom": 119, "magnetic_order": "none"}, "notes_on_the_results": {"notes": ["Every transition is moved up by 0.82 eV, which makes the least direct gap 4.62 eV, as in HSE06. That is also its band gap.", "The transition across r²SCAN+rVV10's least direct gap, at Γ, is weak: its Kane energy 2|p|²/m is 0.39 eV, as a mean over polarisations (0.00 along a, 0.00 along b and 1.2 along c). The first transition at that point whose mean Kane energy is 1 eV or more lies 0.09 eV higher. But absorption is strong just above that gap, so the transition across the least direct gap doesn't describe the edge.", "Some polarisation reaches 1 per μm at 4.62 eV, and at 4.86 eV all of them do, a spread of 0.24 eV. By axis, it is first reached at 4.86 eV along a, 4.66 eV along b and 4.62 eV along c.", "Up to 12 eV, the mean ε₂, smoothed by 0.1 eV, has peaks of 5.1 at 4.9 eV, 0.68 at 6.3 eV, 2.2 at 8.8 eV and 2.6 at 10.3 eV.", "The remaining notes are on the crystal's structure and ground state.", "Its volume ends 7% smaller than in the measured structure from which it began. The calculation leaves out thermal and zero-point expansion."]}, "run_times": {"this_property": ["HSE06 single point with band energies (76 atoms, 8 k-points, bands at 3 k-points): 24 s on 16 vCPUs (AMD EPYC).", "r²SCAN+rVV10 single point with independent-particle optics (76 atoms, 32 k-points, 255 bands, k·p interpolation between the k-points): 54 s on 16 vCPUs (AMD EPYC).", "r²SCAN+rVV10 single point with independent-particle optics (76 atoms, 32 k-points, 1 k-point for the optics, 110 empty bands): 40 s on 16 vCPUs (AMD EPYC).", "Together these used 31 vCPU-minutes."]}}